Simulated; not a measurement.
{"material": "amorphous SiO₂/largely crystalline HfO₂ with an oxide layer of 75% W and 25% Yb", "family": "dipole layers between amorphous silica and largely crystalline hafnia", "design": {"dopant": "W", "codopant": "Yb", "share": 25}, "added_cations_1e14_per_cm2": {"W": 5.44, "Yb": 1.81}, "method": "Learned potentials made this structure. NEP89 quenched the two films, and PET-MAD relaxed them, and then, with every mass set to 25 u, melted the middle of the stack at 5000 K, held it at 3200 K for 4.5 ps, cooled it to 1400 K in 9 ps and then to 100 K, and relaxed it. r²SCAN in VASP at 420 eV (PAW, Γ point, dipole correction) then relaxed it for up to 12 steps, towards 0.12 eV/Å. Atoms tagged 0 stayed where the potentials put them, and those tagged 2 moved as one body. A threshold shift is the vacuum step of a blank, which is the same stack with a layer of HfO₂, less this stack's. The learned potential is poor for open 4f shells, so it melted Lu in place of Yb, and only the DFT relaxation tells the two apart. There Yb is trivalent, with its 4f electrons held in the core, so their levels are left out of the gap. Our DFT code has no PAW file of Eu, Gd or Yb with 4f in the core, so VASP calculated these cells. The undoped ones are our DFT code's.", "check_against_measurements": "This method missed its check: for six elements, differences between mean shifts were 0.32 V off, where 0.25 was allowed and predicting no change gives 0.44. That supports a large change's direction, and not its size. The other quantities are unchecked. No measured shift was compared for W. No measured shift was compared for Yb.", "limits": "There is no silicon channel, gate metal or fixed charge, and the layer was put at the interface by hand. The potentials have no explicit long-range electrostatics. PET-MAD's energies favour large dipoles more than r²SCAN's do, so it probably exaggerates differences between layers. The slab's free faces can set its gap. The melt's height is fixed by an assumed volume for each oxide, which the added thickness mostly repeats.", "note": "This is one small glass. Its step scatters from glass to glass by 0.6 to 1.2 V, depending on the layer, so only the mean of many is a prediction. A state's shares are of its weight inside VASP's PAW spheres, and another division would give other shares.", "zero_of_the_shifts": "The blank only adds HfO₂ to HfO₂, which should shift nothing, yet its vacuum step lies 0.26 ± 0.05 V from that of the stack with no layer, for an unknown cause. So the zero of these shifts is unsure by about that much, and those from the blank were mostly more negative than the measured ones. This layer's mean shift is negative from the blank and positive from the stack with no layer, so the calculation doesn't show which way it moves a threshold.", "threshold_shift_of_all_cells_V": {"mean": -0.183, "standard_error": 0.09, "cells": 126, "mean_from_the_stack_with_no_layer": 0.083}, "r2SCAN": {"vacuum_step_hafnia_less_silica_eV": 0.296, "slab_gap_eV": 2.469, "highest_filled_state_shares": {"Si": 0.0, "O": 0.92, "Hf": 0.08, "W": 0.0, "Yb": 0.0}, "lowest_empty_state_shares": {"Si": 0.0, "O": 0.21, "Hf": 0.06, "W": 0.73, "Yb": 0.0}, "threshold_shift_V": -1.257, "largest_force_left_eV_per_angstrom": 0.172, "dopants": {"W": {"effective_coordination_number": 4.55, "oxygen_bond_angstrom": 1.841, "share_of_its_oxygens_on_Si": 0.15, "share_of_its_oxygens_on_Hf": 0.42}, "Yb": {"effective_coordination_number": 5.1, "oxygen_bond_angstrom": 2.184, "share_of_its_oxygens_on_Si": 0.58, "share_of_its_oxygens_on_Hf": 0.17}}, "Si_O_Si_bridges": 43, "oxygens_on_one_Si": 10, "O_O_bonds": 0}, "structure_from_the_learned_potentials": {"cell_angstrom": [10.5, 10.5, 30.0], "elements": "Si O Si O O Si Si O Si O O O O Si O Si O O O O Si O Si O O Si Si Si O O O O Si O O Si O O O Si O O O Si O Si O O O O O O O Si Si O O O O O O O Si Si Si O Si O O Si O O Hf Hf Hf Hf Hf O O O Hf Hf O Hf Hf O O O O O O Hf O O O O O O Hf Hf O Hf O O O O O O Hf O O O Hf O Hf O Hf Hf O O O O O Hf O Hf O O O O O Hf Hf O Hf Hf O O O O O O O O O W Yb W W O O O O O O O O O O W O O O O O W O W O Yb O O O", "tags": "11110010100100000000010111100001010100101010001010110011000111111111001122212222211122112112121211111212111212122212112122121212122112212111212211111111111111111111111111111", "positions_angstrom": [[7.409, 4.829, 9.02], [3.638, 10.489, 16.156], [1.34, 5.639, 16.03], [8.53, 7.255, 13.341], [0.617, 8.298, 5.625], [5.634, 7.336, 8.306], [5.592, 3.894, 11.541], [6.863, 6.361, 8.756], [1.216, 1.821, 12.447], [8.092, 10.269, 7.702], [0.619, 5.64, 5.761], [4.848, 8.065, 9.493], [3.835, 1.949, 5.135], [0.667, 4.243, 6.591], [4.625, 6.351, 7.48], [8.202, 0.136, 6.107], [4.425, 3.103, 7.377], [7.179, 9.641, 5.295], [0.771, 4.534, 8.19], [8.822, 2.155, 8.336], [4.677, 1.736, 8.215], [6.526, 4.011, 10.186], [8.435, 2.931, 6.969], [2.304, 8.984, 9.703], [4.991, 2.358, 11.732], [3.18, 5.978, 11.373], [3.964, 1.273, 11.045], [1.352, 7.004, 6.221], [7.817, 1.752, 5.984], [5.42, 7.312, 5.134], [9.778, 3.491, 6.269], [1.917, 3.074, 20.024], [3.579, 0.453, 5.778], [9.729, 3.629, 16.572], [2.006, 3.444, 6.158], [3.754, 8.761, 10.436], [9.753, 10.49, 5.627], [1.272, 7.04, 7.855], [3.549, 7.569, 11.556], [5.799, 8.831, 5.7], [4.373, 10.17, 10.992], [2.869, 7.014, 5.673], [2.597, 5.684, 12.859], [7.788, 0.97, 8.75], [6.238, 1.427, 8.539], [0.658, 9.84, 6.123], [6.285, 4.324, 12.974], [2.009, 0.063, 5.568], [10.276, 9.722, 10.243], [0.725, 9.852, 7.732], [8.1, 0.651, 10.29], [6.106, 3.157, 15.463], [3.978, 0.544, 7.356], [3.627, 3.347, 5.981], [1.185, 4.843, 13.169], [10.322, 1.353, 11.76], [5.976, 8.555, 7.293], [4.214, 4.76, 5.382], [7.401, 4.099, 7.492], [4.437, 4.999, 11.197], [8.84, 5.059, 9.718], [3.811, 1.842, 9.554], [1.0, 5.963, 9.03], [9.365, 0.187, 11.193], [6.392, 4.511, 14.649], [1.158, 4.629, 14.745], [0.759, 8.953, 9.196], [4.875, 8.13, 16.516], [4.566, 9.791, 5.217], [4.319, 6.324, 5.877], [2.156, 5.711, 10.126], [0.126, 7.31, 9.745], [6.786, 4.32, 23.334], [9.373, 2.567, 24.433], [4.123, 9.569, 24.426], [2.943, 4.335, 18.889], [9.376, 9.567, 24.43], [8.226, 0.82, 24.858], [5.377, 6.068, 22.85], [2.655, 6.069, 23.046], [1.539, 4.32, 23.337], [5.069, 6.282, 20.746], [4.231, 4.458, 20.598], [8.395, 2.742, 20.741], [9.372, 6.066, 24.432], [5.417, 4.323, 24.809], [9.623, 2.545, 19.06], [8.983, 9.332, 18.847], [0.167, 7.822, 24.799], [3.854, 6.472, 18.764], [3.161, 9.216, 13.899], [1.54, 7.82, 23.329], [4.175, 2.417, 18.802], [8.225, 4.32, 24.861], [0.724, 10.487, 18.986], [0.166, 4.315, 24.807], [9.139, 7.856, 20.855], [9.076, 0.885, 21.09], [2.344, 7.701, 19.512], [2.316, 1.221, 19.613], [4.655, 4.42, 17.487], [6.788, 7.815, 23.331], [6.344, 6.214, 19.21], [2.652, 2.572, 23.049], [6.444, 0.831, 21.25], [1.827, 4.834, 17.312], [8.569, 10.015, 12.466], [0.128, 2.562, 22.851], [5.251, 2.558, 20.68], [7.907, 6.066, 23.039], [6.533, 7.86, 21.187], [5.374, 2.578, 22.85], [6.79, 0.82, 23.331], [2.652, 9.57, 23.038], [10.232, 9.887, 20.763], [5.416, 0.821, 24.798], [5.871, 2.784, 17.498], [5.2, 9.703, 20.738], [8.226, 7.813, 24.858], [1.604, 5.82, 19.873], [7.902, 2.572, 23.044], [2.976, 7.824, 24.856], [5.4, 5.746, 15.151], [4.123, 2.571, 24.436], [1.188, 8.031, 21.091], [1.537, 0.82, 23.332], [3.941, 7.974, 20.862], [2.976, 0.818, 24.857], [0.881, 8.016, 18.111], [0.125, 9.571, 22.845], [5.417, 7.82, 24.802], [7.713, 7.772, 19.418], [5.418, 6.227, 17.385], [2.976, 4.323, 24.866], [4.125, 6.07, 24.435], [10.224, 6.126, 20.608], [5.375, 9.566, 22.843], [6.072, 9.101, 18.949], [5.881, 0.687, 17.246], [6.747, 4.004, 21.295], [0.132, 6.065, 22.852], [9.48, 4.385, 20.996], [0.166, 0.815, 24.805], [7.899, 9.567, 23.049], [7.396, 4.319, 17.523], [7.486, 8.496, 12.742], [4.035, 7.337, 14.467], [1.64, 9.94, 14.468], [4.702, 9.82, 17.337], [10.256, 6.108, 16.289], [1.336, 1.211, 13.961], [3.982, 0.835, 20.797], [1.227, 9.753, 16.191], [1.367, 3.396, 12.457], [9.09, 6.198, 18.77], [1.373, 0.58, 21.263], [2.492, 1.21, 11.682], [2.371, 6.802, 15.587], [0.464, 9.086, 13.572], [8.573, 5.52, 16.836], [9.661, 0.697, 16.844], [6.8, 2.514, 19.295], [5.922, 8.428, 13.572], [7.355, 7.861, 11.106], [3.514, 9.715, 18.77], [10.332, 2.241, 17.492], [1.601, 2.071, 17.591], [10.252, 9.331, 17.469], [9.297, 8.619, 16.245], [9.182, 6.466, 11.206], [7.409, 6.93, 16.999], [7.899, 5.09, 15.097], [0.012, 5.582, 12.416]]}, "structure_after_r2SCAN": {"cell_angstrom": [10.5, 10.5, 30.0], "elements": "Si O Si O O Si Si O Si O O O O Si O Si O O O O Si O Si O O Si Si Si O O O O Si O O Si O O O Si O O O Si O Si O O O O O O O Si Si O O O O O O O Si Si Si O Si O O Si O O Hf Hf Hf Hf Hf O O O Hf Hf O Hf Hf O O O O O O Hf O O O O O O Hf Hf O Hf O O O O O O Hf O O O Hf O Hf O Hf Hf O O O O O Hf O Hf O O O O O Hf Hf O Hf Hf O O O O O O O O O W Yb W W O O O O O O O O O O W O O O O O W O W O Yb O O O", "tags": "11110010100100000000010111100001010100101010001010110011000111111111001122212222211122112112121211111212111212122212112122121212122112212111212211111111111111111111111111111", "positions_angstrom": [[7.408, 4.818, 8.988], [3.068, 10.423, 15.716], [0.769, 5.864, 15.638], [8.508, 7.203, 13.21], [0.617, 8.298, 5.625], [5.634, 7.336, 8.306], [5.485, 3.844, 11.352], [6.863, 6.361, 8.756], [1.13, 1.877, 12.333], [8.092, 10.269, 7.702], [0.619, 5.64, 5.761], [4.792, 8.062, 9.455], [3.835, 1.949, 5.135], [0.667, 4.243, 6.591], [4.625, 6.351, 7.48], [8.202, 0.136, 6.107], [4.425, 3.103, 7.377], [7.179, 9.641, 5.295], [0.771, 4.534, 8.19], [8.822, 2.155, 8.336], [4.677, 1.736, 8.215], [6.5, 3.966, 10.07], [8.435, 2.931, 6.969], [2.23, 8.934, 9.76], [4.96, 2.308, 11.636], [3.141, 5.917, 11.257], [3.895, 1.237, 11.002], [1.352, 7.004, 6.221], [7.817, 1.752, 5.984], [5.42, 7.312, 5.134], [9.778, 3.491, 6.269], [1.31, 3.064, 19.66], [3.579, 0.453, 5.778], [9.078, 3.799, 16.396], [2.006, 3.444, 6.158], [3.707, 8.727, 10.438], [9.753, 10.49, 5.627], [1.272, 7.04, 7.855], [3.587, 7.483, 11.536], [5.799, 8.831, 5.7], [4.304, 10.143, 10.974], [2.869, 7.014, 5.673], [2.559, 5.603, 12.746], [7.788, 0.97, 8.75], [6.238, 1.427, 8.539], [0.658, 9.84, 6.123], [6.095, 4.404, 12.728], [2.009, 0.063, 5.568], [10.188, 9.706, 10.247], [0.725, 9.852, 7.732], [8.051, 0.63, 10.281], [5.656, 3.127, 15.078], [3.978, 0.544, 7.356], [3.627, 3.347, 5.981], [1.035, 4.905, 12.902], [10.241, 1.386, 11.676], [5.976, 8.555, 7.293], [4.214, 4.76, 5.382], [7.401, 4.099, 7.492], [4.304, 4.881, 10.91], [8.843, 5.079, 9.653], [3.758, 1.818, 9.511], [0.889, 5.98, 9.014], [9.29, 0.173, 11.227], [6.005, 4.529, 14.378], [0.68, 4.732, 14.438], [0.693, 8.956, 9.208], [4.322, 8.066, 16.189], [4.566, 9.791, 5.217], [4.319, 6.324, 5.877], [2.081, 5.79, 10.059], [-0.011, 7.346, 9.636], [6.07, 4.29, 22.848], [8.658, 2.537, 23.947], [3.407, 9.54, 23.939], [2.291, 4.302, 18.437], [8.66, 9.537, 23.944], [7.511, 0.791, 24.372], [4.661, 6.038, 22.364], [1.94, 6.039, 22.559], [0.824, 4.29, 22.85], [4.378, 6.288, 20.286], [3.6, 4.444, 20.095], [7.734, 2.732, 20.341], [8.657, 6.036, 23.946], [4.702, 4.293, 24.323], [8.97, 2.501, 18.704], [8.27, 9.356, 18.306], [-0.549, 7.792, 24.313], [3.255, 6.433, 18.355], [2.953, 9.246, 13.544], [0.824, 7.79, 22.843], [3.536, 2.371, 18.367], [7.51, 4.29, 24.374], [-0.06, 10.731, 18.414], [-0.55, 4.286, 24.32], [8.472, 7.865, 20.348], [8.383, 0.83, 20.631], [1.669, 7.62, 19.053], [1.664, 1.241, 19.165], [3.96, 4.367, 17.042], [6.073, 7.785, 22.844], [5.742, 6.22, 18.847], [1.937, 2.542, 22.563], [5.748, 0.809, 20.763], [1.225, 5.12, 16.96], [8.437, 10.117, 12.52], [-0.588, 2.532, 22.364], [4.589, 2.539, 20.214], [7.192, 6.036, 22.553], [5.832, 7.887, 20.718], [4.658, 2.548, 22.363], [6.074, 0.79, 22.845], [1.937, 9.541, 22.551], [9.552, 9.886, 20.269], [4.7, 0.792, 24.312], [5.245, 2.8, 17.078], [4.466, 9.705, 20.314], [7.511, 7.783, 24.372], [0.949, 5.78, 19.48], [7.186, 2.542, 22.558], [2.26, 7.794, 24.37], [4.937, 5.712, 14.839], [3.408, 2.542, 23.949], [0.503, 7.988, 20.618], [0.821, 0.79, 22.845], [3.233, 7.971, 20.392], [2.26, 0.788, 24.37], [0.16, 8.149, 17.765], [-0.591, 9.541, 22.359], [4.701, 7.79, 24.316], [7.025, 7.81, 18.965], [4.895, 6.112, 17.017], [2.26, 4.293, 24.38], [3.409, 6.04, 23.949], [9.577, 6.125, 20.212], [4.66, 9.536, 22.356], [5.387, 9.118, 18.514], [5.253, 0.693, 16.838], [6.073, 3.957, 20.834], [-0.584, 6.035, 22.366], [8.801, 4.384, 20.545], [-0.549, 0.785, 24.318], [7.183, 9.537, 22.562], [6.55, 4.564, 17.066], [7.431, 8.544, 12.848], [3.646, 7.345, 14.129], [1.474, 10.015, 14.25], [4.136, 9.775, 16.976], [9.668, 6.285, 15.873], [1.26, 1.346, 13.871], [3.288, 0.834, 20.371], [0.679, 9.789, 15.858], [1.229, 3.452, 12.225], [8.506, 6.127, 18.365], [0.69, 0.512, 20.754], [2.416, 1.243, 11.605], [1.797, 7.004, 15.117], [0.332, 9.347, 13.128], [8.03, 5.653, 16.537], [9.049, 0.856, 16.275], [6.171, 2.546, 18.826], [5.825, 8.38, 13.587], [7.251, 8.079, 11.135], [2.851, 9.714, 18.331], [9.733, 2.307, 17.142], [1.035, 2.326, 17.201], [9.582, 9.474, 16.97], [8.68, 8.844, 15.623], [8.987, 6.597, 11.086], [6.866, 7.095, 16.698], [7.467, 5.18, 14.766], [0.061, 5.755, 11.994]]}, "run_times": ["melt and quench of 2 cells with the learned potential PET-MAD, 64 runs (173 atoms): 2,274 to 6,916 s each on 4 vCPUs (AMD EPYC, Intel Xeon).", "r²SCAN relaxation in VASP, 128 runs (173 atoms): 1,358 to 14,206 s each on 16 vCPUs (AMD EPYC, Intel Xeon).", "HSE06 single point in VASP, 4 runs (173 atoms): 2,264 to 3,886 s each on 16 vCPUs (AMD EPYC, Intel Xeon)."]}